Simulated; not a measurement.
{"formula": "Y3MnAlS7", "space_group": "P6_3", "property": "refractive index and optical absorption", "method": {"name": "r²SCAN by independent particles, moved to HSE06's gap, without excitons, local fields, phonons or spin–orbit coupling", "program": "dft", "known_error": "We have no test on magnets, and in our tests on 54 other crystals with direct gaps over 1.2 eV, it missed the refractive index measured below the gap by 3% on average."}, "notes": ["In a magnet one shift for all transitions is crude, and those within an ion's own shell, which colour many such crystals, are missing.", "The onsets share the error of HSE06's gap. In our tests on eight chalcogenides of divalent manganese, HSE06 missed the measured gap by 0.3 eV on average, and was about 1 eV too narrow in the one oxide.", "Coordinates of k are in the reciprocal axes of the conventional cell.", "The remaining notes are on the crystal's structure and ground state.", "r²SCAN can choose the wrong magnetic order, or give one to a crystal that really has none."], "caution": "The crystal's structure or ground state is in some doubt; see the notes after the results.", "values": {"refractive_index_at_long_wavelengths": 2.46, "electronic_permittivity": 6.05, "refractive_index_at_589_nm": 2.59, "refractive_index_at_589_nm_by_polarisation": {"across c": 2.57, "along c": 2.63}, "birefringence_at_long_wavelengths": 0.039, "birefringence_at_589_nm": 0.065, "abbe_number": 13, "onset_of_direct_absorption_at_1_per_μm_eV": 2.97, "onset_above_band_gap_eV": 0.13, "onset_of_direct_absorption_at_10_per_μm_eV": 3.66, "direct_absorption_at_589_nm_per_μm": 0, "efficiency_of_an_ideal_solar_cell_0.5_μm_thick_by_direct_absorption_percent": 4.7}, "structure": {"cell": {"a": 9.683, "c": 6.148}, "sites": [["Y", "6c", 0.1514, 0.3799, 0], ["Mn", "2a", 0, 0, 0.3217], ["Al", "2b", "1/3", "2/3", 0.4241], ["S", "2b", "1/3", "2/3", 0.7875], ["S", "6c", 0.0934, 0.5733, 0.2679], ["S", "6c", 0.1043, 0.2425, 0.5876]], "relaxed_in": "r²SCAN", "starting_structure": "a calculated one from the Materials Project"}, "ground_state": {"method": "r²SCAN", "program": "dft", "energy_above_hull_meV_per_atom": 12, "magnetic_order": "antiferromagnetic"}, "notes_on_the_results": {"notes": ["Every transition is moved up by 1.03 eV, which makes the least direct gap 2.97 eV, as in HSE06. The band gap in HSE06 is 2.84 eV, and without phonons nothing is absorbed between the two.", "The transition across r²SCAN's least direct gap, at a point near k = (0.3, 0.14, 0.41), is weak: its Kane energy 2|p|²/m is 0.06 eV, as a mean over polarisations (0.02 across c and 0.13 along c). The first transition at that point whose mean Kane energy is 1 eV or more lies 2.36 eV higher.", "Up to 10 eV, the mean ε₂, smoothed, has a peak of 9.9 at 7.0 eV.", "Sunlight (AM1.5G) offers 2.8 mA/cm² above the band gap of 2.84 eV, of which a film 500 nm thick on a mirror, with no reflection at its front, absorbs 2.0 by direct transitions. With only the radiative loss of a perfect absorber with that gap, a film's efficiency would be 4.7%.", "The remaining notes are on the crystal's structure and ground state.", "Without a U, the gap in r²SCAN of a compound with moments on an open d shell can be several times too narrow."]}, "run_times": {"this_property": ["HSE06 single point with band energies (24 atoms, 36 k-points, bands at 3 k-points, spin-polarised): 2.5 min on 16 vCPUs (AMD EPYC).", "r²SCAN single point with independent-particle optics, 2 runs (24 atoms, 96 k-points, spin-polarised): 63 s (1 k-point for the optics, 79 empty bands) and 27 min (135 empty bands) on 16 vCPUs (AMD EPYC).", "Together these used 8.2 vCPU-hours."]}}